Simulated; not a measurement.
{"formula": "YZrIrO6", "space_group": "P-31c", "property": "refractive index and optical absorption", "method": {"name": "r²SCAN by independent particles, moved to HSE06's gap, without excitons, local fields, phonons or spin–orbit coupling", "program": "dft", "known_error": "We have no test on magnets, and in our tests on 54 other crystals with direct gaps over 1.2 eV, it missed the refractive index measured below the gap by 3% on average."}, "notes": ["Spin–orbit coupling, which is left out, may change the gap and this spectrum.", "The onsets share the error of HSE06's gap. In our one test on a magnet of a 4d or 5d metal HSE06's gap was about 2 eV wider than the measured one, and in 44 magnetic insulators of 3d metals it missed by 0.7 eV on average.", "Coordinates of k are in the reciprocal axes of the conventional cell.", "The remaining notes are on the crystal's structure and ground state.", "The magnetic orders were compared without spin–orbit coupling, which is strong on Ir, and can change which is lowest.", "r²SCAN can choose the wrong magnetic order, or give one to a crystal that really has none."], "caution": "Some of these results are doubtful; see the notes after them.", "structure": {"cell": {"a": 5.265, "c": 9.784}, "sites": [["Y", "2b", 0, 0, 0], ["Zr", "2c", "1/3", "2/3", 0.25], ["Ir", "2d", "2/3", "1/3", 0.25], ["O", "12i", 0.0187, 0.3609, 0.6371]], "relaxed_in": "r²SCAN", "starting_structure": "a calculated one from the Alexandria database"}, "values": {"refractive_index_at_long_wavelengths": 2.57, "electronic_permittivity": 6.63, "refractive_index_at_589_nm": 1.95, "refractive_index_at_589_nm_by_polarisation": {"across c": 1.27, "along c": 2.85}, "birefringence_at_long_wavelengths": 0.534, "birefringence_at_589_nm": 1.836, "abbe_number": null, "onset_of_direct_absorption_at_1_per_μm_eV": 1.59, "onset_above_band_gap_eV": 0.01, "onset_of_direct_absorption_at_10_per_μm_eV": 1.61, "direct_absorption_at_589_nm_per_μm": 15, "efficiency_of_an_ideal_solar_cell_0.5_μm_thick_by_direct_absorption_percent": 29.6}, "ground_state": {"method": "r²SCAN", "program": "dft", "energy_above_hull_meV_per_atom": 103, "magnetic_order": "antiferromagnetic"}, "notes_on_the_results": {"notes": ["Every transition is moved up by 1.22 eV, which makes the least direct gap 1.59 eV, as in HSE06. That is also its band gap, to within 0.02 eV.", "The transition across r²SCAN's least direct gap, at a point near k = (0.44, −0.22, 0.46), is weak: its Kane energy 2|p|²/m is 0.07 eV, as a mean over polarisations (0.11 across c and 0.00 along c). No transition at that point up to 3.0 eV higher has a mean Kane energy of 1 eV. But absorption is strong just above that gap, so the transition across the least direct gap doesn't describe the edge.", "The polarisations' onsets lie close together: their spread, from where one reaches 1 per μm to where all do, is 0.04 eV.", "Up to 9 eV, the mean ε₂, smoothed by 0.1 eV, has peaks of 11 at 1.7 eV, 2.8 at 2.5 eV, 3.8 at 4.0 eV and 6.4 at 7.9 eV.", "Light of 589 nm lies above the direct gap, so the index there is the real part of a complex one, which we haven't tested and which can change fast with the wavelength. The mean index rises by 0.1432 from 656 to 486 nm, for an Abbe number of 6.5, which doesn't count, since the crystal absorbs at or near those wavelengths.", "Sunlight (AM1.5G) offers 26.2 mA/cm² above the band gap of 1.58 eV, of which a film 500 nm thick on a mirror, with no reflection at its front, absorbs 25.1. With only the radiative loss of a perfect absorber with that gap, a film's efficiency would be 29.6%. That is as uncertain as the absorption near the edge.", "The shift exceeds the gap that it corrects, so the strength of the absorption near the edge is uncertain. Where that absorption is strong, the index is uncertain too, even at long wavelengths. In a magnet one shift for all transitions is crude, and those within an ion's own shell, which colour many such crystals, are missing. Its magnetic order, with its orbitals, has less symmetry than the given structure, and so adds to any difference between polarisations. Domains, or warmth, would average that part out. If p, d or f levels of Ir form a band edge, spin–orbit coupling mixes them, which can brighten a weak or forbidden transition, though not one that parity forbids.", "The order of its spins splits polarisations that the given structure makes alike, so the spread of the onsets is unsure, and the birefringence may owe something to that order.", "HSE06 can hold up moments and open a false gap in a compound of a 4d or 5d metal that is really a metal, as many ruthenates and molybdates are.", "The remaining notes are on the crystal's structure and ground state.", "A distortion to a lower symmetry strains the crystal by up to 0.7% and shifts atoms by up to 0.08 Å, which is averaged out in the structure that is given.", "Without a U, the gap in r²SCAN of a compound with moments on an open d shell can be several times too narrow.", "By the formula's charges, its Ir has four 5d electrons, and in an octahedron spin–orbit coupling usually leaves such an ion with no moment (J = 0). So the real crystal may well have no moments on Ir, and no order of them. In our tests K₂OsBr₆ and Ba₂YIrO₆ kept their moments even with the coupling, though both are really non-magnetic (Warzanowski et al., doi:10.1103/PhysRevB.108.125120, 2023; and Hammerath et al., arXiv:1707.06027, 2017)."]}, "run_times": {"this_property": ["HSE06 single point with band energies (18 atoms, 32 k-points, bands at 2 k-points, spin-polarised): 58 s on 16 vCPUs (AMD EPYC).", "r²SCAN single point with independent-particle optics (18 atoms, 160 k-points, 40-point k-mesh for the optics, 158 bands, k·p interpolation between the k-points, spin-polarised): 65 s on 16 vCPUs (AMD EPYC).", "r²SCAN single point with independent-particle optics (18 atoms, 160 k-points, 1 k-point for the optics, 51 empty bands, spin-polarised): 60 s on 16 vCPUs (AMD EPYC).", "Together these used 49 vCPU-minutes."]}}